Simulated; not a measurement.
{"series": "Permittivity and gap: anatase TiO₂ with n times 1 Lu for Ti and 1 Ta for Ti, in the lowest arrangement found, stress-free", "what_changes": "the share", "about": "These values are gathered from the members' own records, and the series may have further members that aren't given here. A pair of members is compared in the methods that have both. The methods disagree on it if two put it in opposite orders, each by more than any stated margin, and it's otherwise too close to tell if one is within that margin. Signs are counted likewise. A percentage is null where the mean size is within the margin. Agreement between methods doesn't show that they're right.", "quantities": [{"quantity": "1000 over the mean static permittivity", "methods_and_checks": [{"for": ["n = 0"], "about": "DFT in VASP at 0 K, in small ordered cells, from structures that the learned potential PET-MAD proposed. Each functional has its own relaxations. A ferroelectric cell's permittivity is that of one frozen domain. So a dopant or strain that makes it more polar can lower it here, and yet raise it at room temperature, by bringing the Curie point nearer. No such permittivity has a check against measurements. Of the checks against measurements that bear on such cells, r²SCAN+rVV10 passed 1 and missed 2, as the members' records say."}, {"for": ["n = 1 in 16 formula units, Ti₁₄LuTaO₃₂", "n = 1 in 8 formula units, Ti₆LuTaO₁₆"], "about": "DFT in VASP at 0 K, in small ordered cells, from structures that the learned potential PET-MAD proposed. Each functional has its own relaxations. A ferroelectric cell's permittivity is that of one frozen domain. So a dopant or strain that makes it more polar can lower it here, and yet raise it at room temperature, by bringing the Curie point nearer. No such permittivity has a check against measurements. Of the checks against measurements that bear on such cells, r²SCAN+rVV10 passed 1 and missed 3, as the members' records say. It missed the check of changes with doping and alloying. A doped cell is one arrangement in one shape of cell, either of which can decide the sign of a change."}], "members": [{"member": "n = 0", "r²SCAN+rVV10": 21.0, "PBEsol": 19.3}, {"member": "n = 1 in 16 formula units, Ti₁₄LuTaO₃₂", "note": "As the cell repeats, its added Lu and Ta atoms form endless rows of sites under 4 Å apart. By formal charges, its ions' shifts give a polarisation in µC/cm² of 1.2 in r²SCAN+rVV10, 1.5 in PBEsol and 0.5 in the LDA. Its own record lists a doubt.", "r²SCAN+rVV10": 17.9, "PBEsol": 15.0}, {"member": "n = 1 in 8 formula units, Ti₆LuTaO₁₆", "note": "As the cell repeats, its added Lu and Ta atoms form endless sheets of sites under 4 Å apart. By formal charges, its ions' shifts give a polarisation in µC/cm² of 3 in r²SCAN+rVV10, 3.6 in PBEsol and 0 in the LDA. Its own record lists a doubt.", "r²SCAN+rVV10": 19.2, "PBEsol": 18.8}], "agreement": {"margin": 0.4, "all methods": {"on_each_member's_sign": {"agree": 3, "disagree": 0}, "on_each_pair's_order": {"agree": 2, "disagree": 1}}, "PBEsol against r²SCAN+rVV10": {"on_each_member's_sign": {"agree": 3, "disagree": 0}, "on_each_pair's_order": {"agree": 3, "disagree": 0}, "mean_difference": -1.67, "mean_absolute_difference_as_percent_of_the_mean_size": 8.6, "mean_absolute_difference_in_changes_between_members_as_percent_of_their_mean_size": 80.6}}}, {"quantity": "the permittivity between fields of ±1 MV/cm along the most polarisable axis", "methods_and_checks": [{"for": ["n = 0"], "about": "DFT in VASP at 0 K, in small ordered cells, from structures that the learned potential PET-MAD proposed. Each functional has its own relaxations. Of the checks against measurements that bear on such cells, r²SCAN+rVV10 passed none and missed 1, as the members' records say."}, {"for": ["n = 1 in 16 formula units, Ti₁₄LuTaO₃₂", "n = 1 in 8 formula units, Ti₆LuTaO₁₆"], "about": "DFT in VASP at 0 K, in small ordered cells, from structures that the learned potential PET-MAD proposed. Each functional has its own relaxations. Of the checks against measurements that bear on such cells, r²SCAN+rVV10 passed none and missed 1, as the members' records say. A doped cell is one arrangement in one shape of cell, either of which can decide the sign of a change."}], "members": [{"member": "n = 0", "r²SCAN+rVV10": 57.3, "PBEsol": 62.6}, {"member": "n = 1 in 16 formula units, Ti₁₄LuTaO₃₂", "note": "As the cell repeats, its added Lu and Ta atoms form endless rows of sites under 4 Å apart. Its own record lists a doubt.", "r²SCAN+rVV10": 69.7, "PBEsol": 78.1}, {"member": "n = 1 in 8 formula units, Ti₆LuTaO₁₆", "note": "As the cell repeats, its added Lu and Ta atoms form endless sheets of sites under 4 Å apart. The field switches it in r²SCAN+rVV10 and PBEsol. Its own record lists a doubt.", "r²SCAN+rVV10": 102.0, "PBEsol": 113.0}], "agreement": {"margin": 2.6, "all methods": {"on_each_member's_sign": {"agree": 3, "disagree": 0}, "on_each_pair's_order": {"agree": 3, "disagree": 0}}, "PBEsol against r²SCAN+rVV10": {"on_each_member's_sign": {"agree": 3, "disagree": 0}, "on_each_pair's_order": {"agree": 3, "disagree": 0}, "mean_difference": 8.23, "mean_absolute_difference_as_percent_of_the_mean_size": 10.8, "mean_absolute_difference_in_changes_between_members_as_percent_of_their_mean_size": 12.8}}}, {"quantity": "the gap, in eV", "methods_and_checks": [{"for": ["n = 0"], "about": "DFT in VASP at 0 K, in small ordered cells, from structures that the learned potential PET-MAD proposed. Each functional has its own relaxations, but for the hybrids and any G₀W₀, which are on the r²SCAN+rVV10 structures. Of the checks against measurements that bear on such cells, HSE06 passed 1 and missed none, as the members' records say."}, {"for": ["n = 1 in 16 formula units, Ti₁₄LuTaO₃₂", "n = 1 in 8 formula units, Ti₆LuTaO₁₆"], "about": "DFT in VASP at 0 K, in small ordered cells, from structures that the learned potential PET-MAD proposed. Each functional has its own relaxations, but for the hybrids and any G₀W₀, which are on the r²SCAN+rVV10 structures. Of the checks against measurements that bear on such cells, HSE06 passed 1 and missed none, as the members' records say. A doped cell is one arrangement in one shape of cell, either of which can decide the sign of a change."}], "members": [{"member": "n = 0", "r²SCAN+rVV10": 2.55, "PBEsol": 2.14, "HSE06": 3.69, "dielectric-dependent hybrid": 3.5, "G₀W₀": 3.91}, {"member": "n = 1 in 16 formula units, Ti₁₄LuTaO₃₂", "note": "As the cell repeats, its added Lu and Ta atoms form endless rows of sites under 4 Å apart. Its own record lists a doubt.", "r²SCAN+rVV10": 2.55, "PBEsol": 2.15, "HSE06": 3.69, "dielectric-dependent hybrid": 3.58}, {"member": "n = 1 in 8 formula units, Ti₆LuTaO₁₆", "note": "As the cell repeats, its added Lu and Ta atoms form endless sheets of sites under 4 Å apart. Its own record lists a doubt.", "r²SCAN+rVV10": 2.5, "PBEsol": 2.13, "HSE06": 3.65, "dielectric-dependent hybrid": 3.63}], "agreement": {"margin": 0.02, "all methods": {"on_each_member's_sign": {"agree": 3, "disagree": 0}, "on_each_pair's_order": {"agree": 0, "disagree": 2, "too_close_to_tell": 1}}, "PBEsol against r²SCAN+rVV10": {"on_each_member's_sign": {"agree": 3, "disagree": 0}, "on_each_pair's_order": {"agree": 0, "disagree": 0, "too_close_to_tell": 3}, "mean_difference": -0.393, "mean_absolute_difference_as_percent_of_the_mean_size": 15.5, "mean_absolute_difference_in_changes_between_members_as_percent_of_their_mean_size": 80.0}, "HSE06 against r²SCAN+rVV10": {"on_each_member's_sign": {"agree": 3, "disagree": 0}, "on_each_pair's_order": {"agree": 2, "disagree": 0, "too_close_to_tell": 1}, "mean_difference": 1.14, "mean_absolute_difference_as_percent_of_the_mean_size": 45.1, "mean_absolute_difference_in_changes_between_members_as_percent_of_their_mean_size": 20.0}, "dielectric-dependent hybrid against r²SCAN+rVV10": {"on_each_member's_sign": {"agree": 3, "disagree": 0}, "on_each_pair's_order": {"agree": 0, "disagree": 2, "too_close_to_tell": 1}, "mean_difference": 1.04, "mean_absolute_difference_as_percent_of_the_mean_size": 40.9, "mean_absolute_difference_in_changes_between_members_as_percent_of_their_mean_size": 360.0}}}]}